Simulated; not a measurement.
{"formula": "SiC", "crystal": "3C-SiC", "space_group": "F-43m", "property": "how much a point defect lowers the lattice thermal conductivity", "of": {"defect": "O between the atoms", "charge": 0, "unpaired_electrons": 0, "masses_amu": {"O": 16.0}, "1e20_per_cm3_as_percent_of_the_atoms": 0.1}, "series": ["Defects between the atoms in 3C-SiC, at a charge of 0, as scatterers of heat", "O between the atoms in 3C-SiC, at each charge, as a scatterer of heat", "O between the atoms in different crystals, at a charge of 0, as a scatterer of heat"], "method": {"programs": "VASP 6.6.1 for the forces, phono3py 4.13 for three-phonon scattering and the Boltzmann equation, FourPhonon 1.3 for four-phonon scattering, and our own scripts for the sum over the three lowest branches, isotope scattering (by Tamura's formula), relaxations, force constants and T-matrix", "steps": ["The defect's spin and starting structure were taken from a separate search of ours in VASP, among several structures. By that search's energies in r²SCAN, set against HSE06's band edges, this is its stable charge for Fermi levels from 0.66 to 2.23 eV above the valence-band top, in a gap of 2.23 eV.", "It was relaxed in r²SCAN in supercells of 64 and 216 sites, and from r²SCAN's structure in HSE06 and in PBEsol in 64, each at that method's own lattice constants. Since one k-point can distort a defect in the small supercell, r²SCAN relaxed it there with 4 symmetric ones, and the force that one alone then leaves was taken out of the other two methods' first relaxations. Its distances and stretching constants are given for the large supercell in r²SCAN, and for the small one in the other two.", "In each of those, force constants were calculated for the guest and its first neighbours, and for any far-moved or spin-bearing atoms and their neighbours, by moves of ±0.02 Å, with symmetry used for equivalent atoms. In r²SCAN's small supercell that was done for the nearest 16 atoms, out to about the second neighbours, and every method takes the outer ones' part from there. HSE06 and PBEsol take the change from the small supercell to the large one from r²SCAN. Further out, to about 8 Å, the change in the force constants comes from the defect's strain and the pure crystal's third-order constants.", "Each phonon's rate of scattering is the T-matrix's, which holds to all orders for one defect in an endless crystal (after Mingo and others, 2010). It's averaged over the defect's orientations, multiplied by the concentration, and added to the phonon's other rates. A rate that is given for a frequency is a weighted mean over the phonons within about 12% of it, each scaled to it as the fourth power (or within about 20% and as the square, for the pure crystal's). So near a sharp resonance it can be far from the rate at that very frequency. Mass and bonds interfere, so their separate parts don't add up to the whole. A resonance here is a frequency at which one scattering channel's phase shift rises through an odd multiple of π/2, where that channel scatters as strongly as it can. It may be sharp or very broad, and is counted only if the shift goes on by at least 0.1π before it falls back. The shifts are found with the crystal's spectrum smoothed over about 0.2% of its highest frequency, so a resonance that needs a sharper feature of that spectrum, such as a flat band's edge, isn't counted. In 200 tests on coarser grids of frequencies and wavevectors, 96% gave the same result within 3%. In the others the lowest resonance moved by up to 60%, or was found on only one grid.", "The pure crystal was relaxed in each method, at 0 K and with no thermal expansion. HSE06's was relaxed in r²SCAN with the hybrid's change in the forces and stress added, as found in a supercell of 64 atoms.", "Its harmonic force constants come from moving each atom by ±0.02 Å, in r²SCAN in a supercell of 216 atoms. HSE06's and PBEsol's are those, plus the method's own difference from r²SCAN in 64 atoms. Each supercell has one k-point, away from Γ, and a cutoff of 420 eV. The dipoles' long-range part has VASP's Born charges in PBEsol, and the electronic permittivity in r²SCAN from our DFT code. It's multiplied by 1.02 in HSE06 and 0.92 in PBEsol, as fitted to their distant force constants.", "Its third- and fourth-order constants were fitted to the forces in small, randomly shaken supercells, in r²SCAN and in PBEsol. HSE06 has no fit of its own. It takes r²SCAN's, with the third order multiplied by 1.02, the ratio of the two methods' cubic forces in one shaken supercell.", "The conductivity is the lattice's alone, with three-phonon, four-phonon and natural isotope scattering, and is a mean over directions unless one is named. Relaxation times were summed over a mesh of 29,791 wavevectors, except in the three lowest branches, which our own script summed over 6,000 distinct ones that crowd towards Γ. There the three- and four-phonon rates are interpolated, with the three-phonon ones near Γ calculated on meshes two and four times as fine. For longer waves than were calculated, both are taken to fall as the square of the frequency. What the full solution of the Boltzmann equation adds to the relaxation times' result was taken from a mesh of 9,261 wavevectors, and the tunnelling between branches was added."], "known_error": "This method missed our pass mark against measurements at 300 K. For 11 impurities that give few free carriers, r²SCAN's added thermal resistivity is typically off by a factor of 1.6, either way, where the mark was 1.5. The worst three are off by 2.5 to 3, and the conductivity itself typically by 22%. Of 21 pairs of their samples that differ clearly, 15 are in the right order. A twelfth impurity gave no result. No interstitial is in that check. The change in the force constants is cut off beyond the nearest atoms, in every method alike. Against r²SCAN's own forces for a frozen sound wave, on ten dopants, that put the bonds' part of the scattering off by about 10% in the middle of the acoustic band, and by a typical factor of 1.5 (2.7 at worst) at the lowest frequencies tested, either way. Against published calculations of 12 defects, r²SCAN's added resistivity is within 40% for nine. For three shallow dopants it's about two to four times smaller than theirs, which we haven't explained."}, "results": {"r²SCAN": {"mean_conductivity_at_300_K_W_per_m_K": {"pure": 477, "1e17 per cm³": 474, "1e18 per cm³": 465, "1e19 per cm³": 406, "1e20 per cm³": 227, "1e21 per cm³": 64.6}, "defects_per_cm3_that_lower_it_by": {"a tenth": 5.9e+18, "half": 8.8e+19}, "with_1e20_defects_per_cm3": {"fall_at_300_K_percent": 52, "added_thermal_resistivity_at_300_K_m_K_per_kW": 2.3, "conductivity_at_300_K_with_part_of_the_scattering_W_per_m_K": {"the change of the bonds alone, as if the guest had no mass": 171}, "other_conductivities_W_per_m_K": {"at 200 K": {"pure": 921, "with_defects": 323}, "at 400 K": {"pure": 317, "with_defects": 178}, "at 600 K": {"pure": 190, "with_defects": 126}, "with boundaries that limit free paths to 20 nm, at 300 K": {"pure": 37.9, "with_defects": 32.0}, "with boundaries that limit free paths to 100 nm, at 300 K": {"pure": 115, "with_defects": 74.3}, "with boundaries that limit free paths to 1000 nm, at 300 K": {"pure": 282, "with_defects": 137}}, "below_which_half_of_the_heat_is_carried_by_relaxation_times_at_300_K": {"frequency_THz": {"pure": 5.7}, "free_path_nm": {"pure": 470}}, "mean_scattering_rates_of_phonons_at_300_K_per_ns": {"2 THz": {"in_the_pure_crystal": 1.9}, "3 THz": {"in_the_pure_crystal": 9.2}, "4 THz": {"in_the_pure_crystal": 8.1}, "6 THz": {"in_the_pure_crystal": 25}, "8 THz": {"in_the_pure_crystal": 28}, "12 THz": {"in_the_pure_crystal": 100}}}, "lowest_resonance": {"frequency_THz": 0.82}, "the_guest's_neighbours": [{"to": "1 C", "distance_Å": 1.41, "stretching_constant_eV_per_Å2": 28.3}, {"to": "1 Si", "distance_Å": 1.59, "stretching_constant_eV_per_Å2": 30.6}, {"to": "1 Si", "distance_Å": 2.04, "stretching_constant_eV_per_Å2": -1.0}, {"to": "2 C", "distance_Å": 2.49, "stretching_constant_eV_per_Å2": 5.2}], "principal_stiffnesses_against_moving_that_atom_alone_eV_per_Å2": {"O": [1.6, 9.4, 69.3]}}, "HSE06": {"mean_conductivity_at_300_K_W_per_m_K": {"pure": 517, "1e17 per cm³": 515, "1e18 per cm³": 504, "1e19 per cm³": 436, "1e20 per cm³": 241, "1e21 per cm³": 69.5}, "defects_per_cm3_that_lower_it_by": {"a tenth": 5.5e+18, "half": 8.4e+19}, "with_1e20_defects_per_cm3": {"fall_at_300_K_percent": 53, "added_thermal_resistivity_at_300_K_m_K_per_kW": 2.2, "conductivity_at_300_K_with_part_of_the_scattering_W_per_m_K": {"the change of the bonds alone, as if the guest had no mass": 203}, "other_conductivities_W_per_m_K": {"at 200 K": {"pure": 986, "with_defects": 344}, "at 400 K": {"pure": 344, "with_defects": 189}, "at 600 K": {"pure": 207, "with_defects": 134}, "with boundaries that limit free paths to 20 nm, at 300 K": {"pure": 39.1, "with_defects": 32.9}, "with boundaries that limit free paths to 100 nm, at 300 K": {"pure": 121, "with_defects": 77.7}, "with boundaries that limit free paths to 1000 nm, at 300 K": {"pure": 305, "with_defects": 146}}, "below_which_half_of_the_heat_is_carried_by_relaxation_times_at_300_K": {"frequency_THz": {"pure": 5.8}, "free_path_nm": {"pure": 510}}, "mean_scattering_rates_of_phonons_at_300_K_per_ns": {"2 THz": {"in_the_pure_crystal": 1.9}, "4 THz": {"in_the_pure_crystal": 7.4}, "8 THz": {"in_the_pure_crystal": 28}}}, "the_guest's_neighbours": [{"to": "1 C", "distance_Å": 1.4, "stretching_constant_eV_per_Å2": 31.0}, {"to": "1 Si", "distance_Å": 1.59, "stretching_constant_eV_per_Å2": 30.7}, {"to": "1 Si", "distance_Å": 1.99, "stretching_constant_eV_per_Å2": -0.9}, {"to": "2 C", "distance_Å": 2.47, "stretching_constant_eV_per_Å2": 5.4}], "principal_stiffnesses_against_moving_that_atom_alone_eV_per_Å2": {"O": [1.6, 9.8, 72.8]}}, "PBEsol": {"no_result": "Set in the endless crystal, the defect's force constants in PBEsol leave one distortion unstable, though the supercell showed no clear instability. So it lies too near an instability for harmonic scattering rates."}}, "structure": {"host": {"cell_in_Å": {"r²SCAN": {"a": 4.354}, "HSE06": {"a": 4.344}, "PBEsol": {"a": 4.358}}, "sites_in_r²SCAN": [["Si", "4a", 0.0, 0.0, 0.0], ["C", "4c", 0.25, 0.25, 0.25]], "starting_structure": "a measured one from the Crystallography Open Database"}, "the_guest's_place_in_r²SCAN_as_fractions_of_the_cell": [0.454, 0.691, 0.809], "nearby_atoms_in_r²SCAN_in_Å_from_the_guest_with_x_along_a_and_y_in_the_plane_of_a_and_b": [["O", 0.0, 0.0, 0.0], ["C", -1.2, 0.53, -0.52], ["Si", 0.48, -1.07, 1.07], ["Si", 0.14, 1.44, -1.44], ["C", 1.4, 0.21, 2.05], ["C", 1.4, -2.05, -0.21], ["Si", -2.08, 1.43, 0.81], ["Si", -2.08, -0.81, -1.43], ["C", 1.26, 2.43, -0.26], ["C", 1.26, 0.26, -2.43], ["Si", 2.36, 1.32, 0.84], ["Si", 2.36, -0.84, -1.32], ["C", -0.86, -1.95, 1.95], ["C", -0.89, 2.41, 1.91], ["C", -0.89, -1.91, -2.41], ["Si", 0.21, 1.32, 3.02], ["Si", 0.21, -3.02, -1.31]]}, "notes": {"on all the methods": ["These values are for this defect alone, spread at random, with no clusters or precipitates. The higher concentrations may be far more than the crystal can dissolve.", "Spin–orbit coupling is left out.", "In r²SCAN, the added resistivity at 1e20 per cm³ changes by 3.8% without the finest mesh of wavevectors, by relaxation times, and by 1.1% if the second neighbours' own force constants come from the strain alone.", "In the small supercell, one k-point leaves a force of up to 0.16 eV/Å in r²SCAN on the structure that was relaxed with several. So the defect feels its periodic images strongly there, and the other methods' differences from r²SCAN are less sure.", "The pure crystal's own force constants and scattering rates were calculated once beforehand, in 93 core-hours, which the runs below leave out."], "on r²SCAN": ["The guest is held so loosely that it would move by 0.72 Å (root mean square) along its softest direction at 300 K, against 0.04 Å in the pure crystal. Harmonic force constants describe that poorly, so these values are rough."], "on HSE06": ["The guest is held so loosely that it would move by 0.56 Å (root mean square) along its softest direction at 300 K, against 0.04 Å in the pure crystal. Harmonic force constants describe that poorly, so these values are rough.", "Left free, it lost some of the symmetry of r²SCAN's structure in the small supercell, but gained under 1 meV by that. The single k-point lacks that symmetry too and is the likely cause, so it was relaxed again with the symmetry held, and that is the structure used."]}, "run_times": ["r²SCAN relaxation in VASP, 4 runs (65 to 217 atoms): 45 to 1,339 s each on 32 vCPUs (AMD EPYC, Intel Xeon).", "r²SCAN relaxation in VASP (65 atoms): 58 s on 16 vCPUs (AMD EPYC).", "r²SCAN force constants in VASP (65 atoms): 1,374 s on 16 vCPUs (AMD EPYC).", "the change in the force constants, and the supercell's stability, 7 runs: 1 to 2 s each on 4 vCPUs (AMD EPYC, Intel Xeon).", "r²SCAN force constants in VASP, 7 runs (217 atoms): 714 to 1,841 s each on 32 vCPUs (AMD EPYC, Intel Xeon).", "the T-matrix, and the Boltzmann equation in phono3py, 2 runs: 251 to 291 s each on 16 vCPUs (Intel Xeon).", "the scattering's phase shifts, for any resonances, 2 runs: 64 to 79 s each on 16 vCPUs (AMD EPYC).", "HSE06 relaxation in VASP, 2 runs (65 atoms): 146 to 494 s each on 16 vCPUs (AMD EPYC, Intel Xeon).", "HSE06 force constants in VASP (65 atoms): 2,183 s on 16 vCPUs (AMD EPYC).", "PBEsol relaxation in VASP, 5 runs (65 atoms): 19 to 195 s each on 16 vCPUs (AMD EPYC, Intel Xeon).", "PBEsol force constants in VASP, 4 runs (65 atoms): 155 to 842 s each on 16 vCPUs (AMD EPYC, Intel Xeon).", "PBEsol relaxation in VASP, 3 runs (65 atoms): 193 to 328 s each on 32 vCPUs (AMD EPYC, Intel Xeon).", "the T-matrix, and the Boltzmann equation in phono3py, with no result: 22 s on 16 vCPUs (Intel Xeon)."]}